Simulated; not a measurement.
{"molecule": "Mg(iPr-amd)2", "what": "The cross section and rate for the ionisation of bis(N,N'-diisopropylacetamidinato)magnesium by electrons, with its polarisability, in the gas", "formula": "C16H34MgN4", "ligands": {"iPr-amd": "N,N'-diisopropylacetamidinato"}, "about": "Each species is calculated as one molecule in vacuum, in its lowest form found. Molecules are chosen to fill series, and some have never been made.", "series": ["The ions of M(iPr-amd)2, in the gas", "The ions of MgX2, in the gas"], "method": {"structure": "The lowest form found of the neutral, a singlet, from starts that the learned potential OrbMol-v2 proposed. It was relaxed in ωB97X-D3(BJ), in PySCF.", "cross_section": "The binary-encounter-Bethe (BEB) model of Kim and Rudd (Phys. Rev. A 50, 3954), a formula with no fitted constant, on the binding and kinetic energies of Hartree–Fock orbitals from PySCF 2.15.1. Those are in def2-TZVP. The level with the largest share (60%) of the orbital that ωB97X-D3(BJ)'s ion lacks is moved to ωB97M-V's vertical ionisation energy, as is any that lies above that, and the others keep Hartree–Fock's energies, which are often too deep. The rates depend strongly on those levels, so they're rougher than the peak. It's the total over all the ions that a collision gives, but leaves out excitation followed by autoionisation. Orbitals of like energies are listed together. Atoms beyond Ne have that basis uncontracted, and SBKJC core potentials, after Huo and Kim (Chem. Phys. Lett. 319, 576). Ionisation from those cores is left out.", "on_G₀W₀'s_levels": "The same sum, on ωB97X-D3(BJ)'s orbitals in that basis, with their binding energies from PySCF's G₀W₀ (density-fitted, by analytic continuation), and with no level moved. Each estimates a band of the photoelectron spectrum, without spin–orbit coupling, though beyond about 20 eV a real band often breaks up into satellites. Levels that DFT puts deeper than 40 eV only keep DFT's energies, and are marked so. A level's make-up is Löwdin's, in the free atoms' orbitals.", "dipole_and_polarisability": "ωB97M-V without its VV10 term, in PySCF, with all electrons in x2c-TZVPPall and diffuse functions. The polarisability is the electronic part alone, from the dipole in small static fields."}, "checks_against_measurements": ["On 13 measured peak cross sections of main-group molecules (etchants, CO2 and halides of Si, Ga, Ge and Sn), BEB on Hartree–Fock's levels is off by a mean of 1.54 Å² (20.6%), and it misses the limits that were set beforehand (20% in values, 50% in their differences, and 85% of those with the right sign). Its mean signed error is -9.8%, and its largest is 3.71 Å². Its differences between related molecules are 38% off, and 10 of the 11 that are clearly not zero have the right sign. On those 13, BEB on G₀W₀'s levels is off by 22.7%, and misses the limits too. On 7 more (alcohols, oxides of nitrogen and C2H2), which are too few to judge, the two are off by 12.5% and 20.6%, or 16.1% and 19.5% with a rough value for SiMe4.", "The rates, and the cross sections away from the peak, aren't checked.", "On 240 measured photoelectron bands up to 20 eV, of 50 small closed-shell molecules with no metal (matched in order), G₀W₀ is off by a mean of 0.24 eV (1.6%) and at most 1.0 eV, which passes the limit of 3% that was set beforehand. On 58 measured first bands of closed shells, many with heavy atoms, G₀W₀ is off by a mean of 0.15 eV (1.3%) and at most 0.5 eV, which passes the limit of 3% that was set beforehand. Radicals' aren't checked.", "On 16 measured polarisabilities (of hydrides, halides, three metallocenes and OsO4), ωB97M-V is off by a mean of 0.31 Å³ (3.6%), which passes the limit of 6% that was set beforehand, as do its trends. It had no case like this one, so this counts as unchecked."], "vertical_ionisation_energy_eV": {"ωB97M-V": 7.04, "PBE0-D3(BJ)": 6.63, "r²SCAN-D4": 6.39, "B2GP-PLYP-D3(BJ)": 7.11}, "Hartree–Fock_orbitals_[binding_eV,kinetic_eV,electrons]": [[8.1, 46.1, 2, "moved to the ionisation energy"], [8.3, 44.9, 2], [10.5, 44.8, 2], [11.4, 40.8, 6], [11.9, 35.9, 4], [12.8, 37.8, 4], [13.1, 32.0, 8], [13.3, 31.4, 4], [13.6, 34.9, 4], [14.3, 27.2, 4], [14.3, 29.2, 8], [14.8, 29.0, 4], [15.2, 28.9, 4], [15.5, 27.2, 4], [16.1, 28.0, 6], [16.4, 26.9, 6], [17.4, 32.7, 4], [18.1, 30.3, 4], [19.1, 35.8, 4], [20.7, 38.1, 4], [22.4, 39.4, 4], [25.0, 34.9, 8], [26.6, 36.9, 4], [26.9, 42.4, 4], [28.5, 37.6, 4], [31.3, 46.0, 4], [33.9, 47.9, 4], [305.6, 435.9, 32], [421.8, 601.8, 8]], "BEB_cross_section_Å²": {"8 eV": 0.224, "10 eV": 0.996, "12 eV": 2.06, "15 eV": 5.99, "20 eV": 16.8, "30 eV": 33.3, "50 eV": 47.5, "70 eV": 50.8, "100 eV": 49.7, "200 eV": 39.6, "500 eV": 23.2, "1000 eV": 14.1}, "its_peak": {"eV": 76, "Å²": 50.9}, "BEB_rate_coefficient_for_Maxwellian_electrons_m³_per_s": {"kT = 2 eV": {"value": 1.5e-15, "with_the_methods'_highest_and_lowest_ionisation_energies": [1.4e-15, 1.9e-15]}, "kT = 3 eV": {"value": 1e-14, "with_the_methods'_highest_and_lowest_ionisation_energies": [9.9e-15, 1.1e-14]}, "kT = 5 eV": {"value": 6.3e-14, "with_the_methods'_highest_and_lowest_ionisation_energies": [6.2e-14, 6.6e-14]}, "kT = 10 eV": {"value": 3.3e-13, "with_the_methods'_highest_and_lowest_ionisation_energies": [3.3e-13, 3.4e-13]}}, "on_G₀W₀'s_levels": {"G₀W₀_levels_[binding_eV,kinetic_eV,electrons,make-up]": [[7.3, 48.2, 2, "85% N 2p"], [7.4, 46.8, 2, "85% N 2p"], [9.3, 46.4, 2, "62% N 2p, 22% C 2p"], [10.1, 43.8, 4, "57% N 2p"], [10.3, 38.9, 2, "46% N 2p, 26% C 2p"], [10.9, 36.4, 4, "58% C 2p, 24% N 2p"], [11.8, 38.3, 4, "60% C 2p, 22% H 1s"], [12.2, 32.6, 12, "57% C 2p, 31% H 1s"], [12.6, 35.5, 4, "48% C 2p, 32% H 1s"], [13.3, 32.0, 4, "54% C 2p, 34% H 1s"], [13.5, 28.1, 8, "58% C 2p, 37% H 1s"], [13.8, 29.7, 4, "64% C 2p, 32% H 1s"], [14.1, 29.6, 4, "67% C 2p, 24% H 1s"], [14.4, 28.1, 4, "61% C 2p, 32% H 1s"], [15.0, 28.1, 12, "63% C 2p, 23% H 1s"], [15.7, 33.7, 4, "60% C 2p"], [16.4, 30.3, 4, "57% C 2p, 22% N 2p"], [17.0, 35.1, 4, "48% C 2p"], [18.5, 39.2, 4, "32% C 2p, 28% H 1s"], [19.8, 40.5, 4, "30% C 2s, 23% H 1s"], [22.1, 35.8, 8, "48% C 2s, 33% H 1s"], [23.1, 37.8, 4, "42% C 2s, 27% H 1s"], [23.2, 43.7, 4, "36% C 2s, 24% C 2p"], [24.6, 38.6, 4, "59% C 2s"], [26.4, 46.1, 4, "32% N 2s, 32% C 2s"], [28.5, 48.4, 4, "40% N 2s, 36% C 2s"], [279.6, 435.5, 32, "99% C 1s", "DFT's"], [390.8, 601.3, 8, "100% N 1s", "DFT's"]], "BEB_cross_section_Å²": {"8 eV": 0.267, "10 eV": 1.21, "12 eV": 3.07, "15 eV": 9.04, "20 eV": 22.2, "30 eV": 40.8, "50 eV": 55.7, "70 eV": 58.6, "100 eV": 56.7, "200 eV": 44.6, "500 eV": 25.9, "1000 eV": 15.7}, "its_peak": {"eV": 72, "Å²": 58.6}, "BEB_rate_coefficient_for_Maxwellian_electrons_m³_per_s": {"kT = 2 eV": 2e-15, "kT = 3 eV": 1.4e-14, "kT = 5 eV": 8.3e-14, "kT = 10 eV": 4.2e-13}, "agreement": "Its first level, at 7.26 eV, is 3% above ωB97M-V's vertical ionisation energy. Its peak is 15% above that on Hartree–Fock's levels, and its rate at kT = 3 eV is 38% above theirs."}, "in_ωB97M-V": {"dipole_moment_D": 0.07, "mean_polarisability_Å³": 37.3}, "atoms_in_ωB97X-D3(BJ)_Å": "Mg 0.000 0.000 0.000; C -3.245 1.715 0.035; C -2.182 2.393 -0.830; C -2.549 2.309 -2.316; N -0.912 1.748 -0.560; C 0.278 2.289 -0.804; C 0.473 3.697 -1.321; N 1.304 1.475 -0.566; C 2.693 1.872 -0.690; C 3.504 0.654 -1.137; C 3.225 2.427 0.636; H -3.311 0.644 -0.220; H -4.238 2.167 -0.118; H -2.983 1.793 1.102; H -2.149 3.461 -0.539; H -3.526 2.778 -2.518; H -1.792 2.808 -2.942; H -2.599 1.252 -2.628; H 0.865 3.663 -2.349; H -0.463 4.267 -1.328; H 1.207 4.237 -0.706; H 2.809 2.653 -1.465; H 4.574 0.897 -1.240; H 3.404 -0.156 -0.395; H 3.134 0.275 -2.102; H 3.137 1.659 1.423; H 4.285 2.722 0.556; H 2.646 3.306 0.961; C 0.150 -2.293 -2.863; C -0.482 -2.892 -1.606; C -1.976 -3.159 -1.818; N -0.259 -1.968 -0.513; C -0.305 -2.295 0.776; C -0.509 -3.707 1.279; N -0.167 -1.262 1.605; C -0.109 -1.390 3.047; C 1.337 -1.568 3.524; C -0.738 -0.141 3.667; H 0.022 -2.954 -3.735; H -0.320 -1.322 -3.094; H 1.226 -2.118 -2.709; H 0.021 -3.859 -1.411; H -2.433 -3.604 -0.920; H -2.499 -2.211 -2.026; H -2.148 -3.844 -2.666; H 0.253 -3.964 2.028; H -1.492 -3.788 1.767; H -0.465 -4.444 0.469; H -0.696 -2.264 3.387; H 1.395 -1.655 4.622; H 1.942 -0.700 3.212; H 1.794 -2.468 3.083; H -0.187 0.758 3.342; H -1.784 -0.032 3.341; H -0.714 -0.180 4.768", "run_times": ["ωB97X-D3(BJ) relaxations of a neutral species, with its vibrations, and its single points in four functionals and with spin–orbit coupling, and its ions at that structure, its Hartree–Fock orbitals and its dipole in small fields, in PySCF (55 atoms): 5,535 s on 32 vCPUs (AMD EPYC).", "ωB97X-D3(BJ) single points of a neutral and its cation, with the neutral's Hartree–Fock orbitals and G0W0 levels, in PySCF (55 atoms): 6,004 s on 60 vCPUs (AMD EPYC)."]}